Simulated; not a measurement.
{"formula": "C10H8CdN6S2", "space_group": "Cmce", "property": "band gap under pressure", "method": {"name": "r²SCAN+rVV10, from cells of slightly less and more volume with the shape and atoms relaxed, at 0 K", "program": "dft", "known_error": "In our tests of r²SCAN on nine mostly stiff crystals without moments, the gap's dE/d ln V was on average 1.0 eV from the measured one and its dE/dP 7 meV per GPa, though a soft crystal's error per GPa can be many times that."}, "notes": ["Its molecules, chains or layers are only weakly bound to one another, so the modulus, and any slope per GPa, is rough.", "The remaining notes are on the crystal's structure and ground state.", "The gap in r²SCAN+rVV10 is typically 20 to 30% too narrow, by our tests."], "values": {"gap_slope_with_pressure_meV_per_GPa": -186, "gap_slope_with_log_volume_eV": 2.64, "least_direct_gap_slope_with_log_volume_eV": 2.74, "hydrostatic_bulk_modulus_GPa": 14.2}, "structure": {"cell": {"a": 9.979, "b": 14.988, "c": 8.576}, "sites": [["Cd", "4a", 0, 0, 0], ["C", "8e", 0.25, 0.0363, 0.25], ["C", "8e", 0.25, 0.2147, 0.25], ["C", "8f", 0, 0.1217, 0.6983], ["C", "16g", 0.1719, 0.1665, 0.1468], ["N", "8f", 0, 0.1167, 0.8363], ["N", "16g", 0.1687, 0.0772, 0.1501], ["H", "8e", 0.25, 0.2868, 0.25], ["H", "8e", 0.25, 0.4639, 0.25], ["H", "16g", 0.1102, 0.1991, 0.0596], ["S", "8f", 0, 0.1307, 0.5114]], "relaxed_in": "r²SCAN+rVV10", "starting_structure": "a measured one from the Crystallography Open Database"}, "ground_state": {"method": "r²SCAN+rVV10", "program": "dft", "energy_above_hull_meV_per_atom": 245, "band_gap_eV": 2.28, "magnetic_order": "none"}, "notes_on_the_results": {"notes": ["With 2% less and more volume (steps of 0.02 in ln V), and the shape and atoms relaxed, the pressure changes by +0.31 and −0.25 GPa, which is a bulk modulus of 14.2 GPa. Each 1% of volume changes a by 0.02%, b by 0.58% and c by 0.40%.", "The r²SCAN+rVV10 gap changes by −53 meV when squeezed and by +52 meV when stretched, so dE/d ln V is 2.64 eV and dE/dP is −186.4 meV per GPa.", "The least direct gap changes by −56 meV when squeezed and by +54 meV when stretched, so its dE/d ln V is 2.74 eV and its dE/dP is −193.4 meV per GPa.", "The remaining notes are on the crystal's structure and ground state.", "Its volume ends 6% smaller than in the measured structure from which it began. The calculation leaves out thermal and zero-point expansion."]}, "run_times": {"this_property": ["r²SCAN+rVV10 relaxation in a fixed cell, 6 runs (54 atoms, 72 k-points): from 19 s (1 step) to 63 s (7 steps) on 16 vCPUs (AMD EPYC), summing to 3.9 min.", "r²SCAN+rVV10 single point with band energies, 3 runs (54 atoms, 16 k-points, bands at 27 k-points): 14 to 17 s each on 16 vCPUs (AMD EPYC), summing to 48 s.", "Together these used 75 vCPU-minutes."]}}